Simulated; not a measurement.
{"formula": "Sc2Mn4Cu3C3", "space_group": "C2/c", "property": "Bader charges", "method": {"name": "r²SCAN, with Bader's analysis of the density", "program": "our DFT code", "known_error": "In our tests on over 100 crystals, our DFT code's and VASP's mean charges of an element differed by 0.01 e in the median, and by about 0.3 e at most, in perchlorates, where our DFT code's match a calculation with all the electrons."}, "notes": ["A Bader charge is not an oxidation state: in a salt it's usually smaller, and in an alloy it also counts how the atoms share the space.", "Our own script averages the atoms' charges, and gives any maximum of the density on a bond between two like atoms of a non-metal or metalloid to those atoms.", "Electrons between the atoms, as in an electride, count as an atom's unless the density has a maximum there.", "The remaining notes are on the crystal's structure and ground state.", "r²SCAN can give a metal moments that are too large, or that the real one lacks, and can choose the wrong order."], "values": {"mean_charges_e": {"Sc": 1.66, "Mn": 0.76, "Cu": -0.61, "C": -1.51}, "mean_basin_volumes_Å3": {"Sc": 10.2, "Mn": 10.2, "Cu": 15.9, "C": 10.6}}, "structure": {"cell": {"a": 8.824, "b": 5.107, "c": 12.861, "beta": 103.69}, "sites": [["Sc", "8f", 0.0406, 0.0804, 0.883], ["Mn", "8f", 0.1096, 0.406, 0.0778], ["Mn", "8f", 0.228, 0.4208, 0.4216], ["Cu", "4e", 0, 0.4281, 0.25], ["Cu", "8f", 0.2435, 0.1561, 0.2525], ["C", "4c", 0.25, 0.25, 0], ["C", "8f", 0.0878, 0.2641, 0.5004]], "relaxed_in": "r²SCAN", "starting_structure": "a calculated one from the Open Quantum Materials Database"}, "ground_state": {"method": "r²SCAN", "program": "our DFT code", "energy_above_hull_meV_per_atom": 72, "magnetic_order": "antiferromagnetic"}, "run_times": {"this_property": ["Our DFT code, r²SCAN single point with Bader charges (24 atoms, 300 k-points, spin-polarised): 4.5 min on 16 vCPUs (AMD EPYC)."]}}